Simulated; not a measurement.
{"film": "amorphous In–Ga–Zn oxide (In:Ga:Zn = 1:3:6)", "defect": "an added H₂ molecule", "series": "H₂ molecules in amorphous In–Ga–Zn oxide (In:Ga:Zn = 1:3:6), from site to site", "method": "Plane-wave PAW DFT in our DFT code, at the one k-point (¼, ¼, ¼) and at the film's own fixed lattice. r²SCAN found the structures, with the middle of a smooth cutoff at 330 eV in the searches and then at 540 eV. HSE06, DD-PBE0 and HISS are single points at those structures, at 510 eV. DD-PBE0 has 1/ε∞ = 0.288 of exact exchange, by the film's calculated ε∞, and HISS is a double range-separated hybrid. An even number of electrons was relaxed without spin, and then tested for a lower magnetic state in r²SCAN, but in the hybrids only at saddles with a narrow gap. \"HSE06, relaxed\" is no single point, but has each structure converged again in HSE06. At each charge DFT relaxed starting structures about the site, and for a full shell that stayed there a learned potential proposed more. The lowest form at the site was taken, which needn't be the lowest in the cell. Where hops were searched, it then settled, step by step, into any lower minimum that it reaches with its electrons kept, either over less than 0.2 eV or, if that minimum is no hop away, by a way no higher than its lowest hop. Values are for the settled form unless they say otherwise. Only intact H₂ was searched, and a split pair may lie lower. Its turning is treated as a harmonic vibration, which is crude in a wide void. A formation energy has the Fermi level at the conduction edge, counts O from ½O₂ and H from ½H₂ at rest, and has Kumagai and Oba's correction for a charge's images. A level (q/q′) is the Fermi level at which those charges tie. Levels are counted from the same method's conduction edge in the perfect cell, with its atoms at rest, so a negative one is in the gap and a positive one in the band. That edge is at Γ, from a 2×2×2 mesh. Electrons that spread over more than a quarter of the atoms are the band's, and give no value. Atoms' shares and charges, lengths and harmonic wavenumbers are r²SCAN's. A free energy adds the ideal gas and three modes for each atom that comes or goes, and no other change in the film's vibrations or edges. To see whether the glass itself had relaxed, each full shell's form was undone, with any missing O put back in the best of up to 25 holes. A form one hop away wasn't, and may include such a gain. It's the end of one of the lowest few hops, and others may end lower. In, Ga and Zn count as bonded to O within 2.65, 2.35 and 2.5 Å, and to H within 2.45, 2.2 and 2.25. A bond to O is broken or made if it passes that by 0.15 Å on both sides. Coordinates are in Å from the O, the vacant site, the H or the middle of two H.", "film's_making": "The film is modelled by 8 cubic, periodic and stoichiometric cells of 154 atoms, with no surface and no hydrogen of their own. A learned potential cooled each from a melt, at 10 K/ps from 1,900 to 700 K, at no pressure. r²SCAN relaxed the cells to zero pressure, though a cube keeps a shear stress of about 1 GPa, and aged them: it put a vacancy (neutral, and +2) or a proton at each O, or a hydride beside each metal atom, relaxed, undid that and relaxed again, and kept any form that was over 0.04 eV lower with no O–O or metal–metal bond. A wider search can still find lower ones. A sputtered or ALD film isn't made so, and its structure may differ.", "known_errors": "At 34 sites r²SCAN's search was repeated with twice the effort and another seed. Of their 60 forms, 49 kept their energy within 0.05 eV. Seven came out lower, by up to 0.4 eV (about 30% of r²SCAN's gap), and four higher, by up to 0.75. Forms in five compositions were relaxed again in cells eight times as large, in r²SCAN at the lower cutoff and with no new search. Some bare vacancies then gave their electrons to the band, and fell by 0.4 to 1.5 eV (30% of r²SCAN's gap or more), so the small cell can hold forms that a film wouldn't. They were all three neutral ones whose filled level lay within 0.3 eV of the conduction edge, three of 13 from there to 0.7, and seven of nine at +1 within 0.6, but none of 13 deeper forms. With electrons kept at the defect, 39 levels moved by 0.05 eV (root mean square; 4% of that gap), and 81 formation energies by 0.06, but 20 others, in which more than five atoms move over 0.5 Å, by 0.18 (15%). At the same structures, 16 r²SCAN levels differed in VASP by 0.04 eV, and 40 formation energies by 0.07 (root mean squares; 3 and 5% of the gap). From each method's conduction edge, 29 levels lay on average 0.57 eV higher in r²SCAN than in the RPA with G₀W₀'s edge, and 0.40 higher in HSE06 (19 and 14% of G₀W₀'s gap). DD-PBE0's and HISS's differed from the RPA's by 2 and 5% of it (root mean squares), though their gaps are 17% wider.", "lab_check": "We found no measured energy of H₂ in such a film, so that is unchecked. In crystalline ZnO, r²SCAN's harmonic H–H stretch was 1.4% under the one that measured lines imply.", "cell": {"atoms": "In7 Ga21 Zn42 O84", "side_Å": 12.48, "film's_density_g/cm³": 5.44}, "site": "cell 8, site 103, an O that was chosen beside its cell's widest void", "cell's_gap_eV": {"r²SCAN": 1.4, "HSE06": 2.58, "DD-PBE0": 3.66, "HISS": 3.5, "HSE06, relaxed": 2.62}, "charges": [{"charge": "0", "starting_structures": "33, of which 2 went to another place or bonding", "hydrogen_is": "H₂", "hydrogen": [{"nearest_O_Å": 2.413, "other_H_Å": 0.743, "Bader_charge_e": 0.0}, {"nearest_O_Å": 2.564, "other_H_Å": 0.743, "Bader_charge_e": -0.01}], "from_the_chosen_site_Å": 2.64, "film's_change": {"furthest_move": "O by 0.13 Å"}, "atoms_within_3.5_Å_xyz": "H 0.29 0.23 -0.05; H -0.29 -0.23 0.05; O 2.17 -0.89 -1.06; Zn 0.98 -2.42 -0.78; O -0.44 -0.41 2.66; O -1.57 1.91 1.24; O -0.91 -2.48 -1.01; Ga -2.11 1.93 -0.50; O -2.66 0.29 -1.14; O -0.64 2.53 -1.42; Ga -2.00 0.38 2.16; Zn 2.35 0.86 -1.89; O 2.56 0.34 1.90; In -1.85 -1.28 -2.38; O -0.35 -0.20 -3.31; Ga 1.19 0.38 3.09; O 1.46 -2.82 1.09; O 2.24 2.54 -0.78; O -3.09 -0.84 1.39", "H's_wavenumbers_cm⁻¹": [4377, 552, 327, 270, 234, 201], "formation_energy_eV": {"r²SCAN": 0.15, "HSE06": 0.28, "DD-PBE0": 0.26, "HISS": 0.23, "HSE06, relaxed": 0.28}, "to_add_for_a_free_energy_eV": {"for its H, against 0.05 bar of H₂": {"100 °C": 0.54, "250 °C": 0.73, "400 °C": 0.92}}}], "note_on_the_runs": "A run of rough relaxations has up to four, with the time of all and the steps of the longest.", "run_times": ["rough r²SCAN relaxations of a search, in our DFT code, 11 runs (154 to 156 atoms): 31 to 661 s each on 8 vCPUs (AMD EPYC, Intel Xeon).", "relaxations with a learned potential, and not DFT (156 atoms): 5 s on one shared H100.", "r²SCAN relaxation and single point, in our DFT code (156 atoms): 155 s on 8 vCPUs (AMD EPYC).", "single points in HSE06, DD-PBE0, HISS, with the search for lower states, in our DFT code (156 atoms): 528 s on 16 vCPUs (AMD EPYC).", "HSE06 relaxation and single point, in our DFT code (156 atoms): 885 s on 16 vCPUs (Intel Xeon).", "r²SCAN force constants by finite differences, in our DFT code (156 atoms): 300 s on 8 vCPUs (AMD EPYC).", "the molecule H₂ in each method, in our DFT code (2 atoms): 46 s on one H200.", "r²SCAN relaxation and single point, in our DFT code (154 atoms): 11 s on one H200.", "single points in HSE06, DD-PBE0, HISS, with the search for lower states, in our DFT code (154 atoms): 34 s on one H200.", "HSE06 relaxation and single point, in our DFT code (154 atoms): 21 s on one H200.", "single points in r²SCAN, HSE06, DD-PBE0, HISS, with the search for lower states, in our DFT code (154 atoms): 93 s on one H200.", "single points in HSE06, with the search for lower states, in our DFT code (154 atoms): 31 s on one H200."]}